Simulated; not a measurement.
{"fragment": "SiH3Br", "formula": "SiH3Br", "face": "C49-TiSi₂(021)", "about": "Part of a network of reactions for the thermal atomic layer deposition of TiSi2 on itself. The slab was cut from the crystal at rev-vdW-DF2's lattice (a = 3.537, b = 13.585, c = 3.572 Å), and is 8.6 Å thick, with its lowest 56% of atoms held and Si outermost. In rev-vdW-DF2 it had the lowest surface energy, by only 0.1%, of 34 endings of 9 low-index faces that aren't polar, each in its smallest cell, at chemical potentials midway between those of the film's equilibria with its two neighbouring solids. In rev-vdW-DF2's tests of this slab with Cl, CO and an adatom, a finer k-mesh than the energies' moved an energy of adsorption by up to 0.010 eV (0.7%), a wider cell (where the site was the same) by 0.01 eV (0.8%), and more held layers by 0.04 eV (3.3%), where the percentages are of those energies' mean size. By rev-vdW-DF2's static energies this ending would take up more Si even at the film's Si-poor limit, so a lone fragment here binds to a face that would probably be partly covered. The solid TiSi2 of a cycle's reactions is the usual form, against which this one's static energy is -0.015 eV an atom in rev-vdW-DF2. The film is taken to be this form of the crystal, though it may grow in another, or be amorphous.", "method": "Plane-wave PAW DFT. rev-vdW-DF2 made the structures and vibrations, from starts that learned potentials proposed, and r²SCAN+rVV10, optB88-vdW and RPBE are single points on those structures. optB88-vdW is close kin to rev-vdW-DF2, so their agreement shows little, and RPBE has no dispersion, so it binds large fragments too weakly. A star marks what is adsorbed. Each fragment is alone in its cell on a clean face, where a film that grows is crowded and rough. Energies are electronic, with no zero-point energy unless they say so. The slab is Ti30Si60, with its lowest 50 atoms held, in a cell of 1.36 nm² by 25 Å, with a dipole correction. Its k-mesh is 2×2 shifted for structures and 3×3 for energies, which are extrapolated from a Gaussian smearing of 0.2 eV. Each energy had a search for lower electronic states. rev-vdW-DF2's also tested for a magnet, and the other methods have spin only where it found one. Free molecules and solids were relaxed in rev-vdW-DF2 too, in cells and meshes of their own, and each method has one cutoff for them and the slab. Atoms count as bonded within 1.22 times the sum of their covalent radii plus 0.1 Å, and hollows of different stacking aren't told apart. Wavenumbers are with the slab held still, so by the reduced mass the stretch of a bond to one of its atoms is too low, by up to about half where that atom is much the lighter.", "search": "The learned potential PET-MAD relaxed 40 starts, which were made by bringing the free molecule down onto the face, so a form that lies behind a barrier isn't among them. It then tried 16 changes to the lowest. Another learned potential relaxed 96 more starts. DFT relaxed 5 of the proposed structures.", "known_errors": ["Against 9 binding energies of H, O and small molecules on Ru, Rh and Ir, derived from measurements, the mean absolute error was 0.33 eV (29% of the mean size) in rev-vdW-DF2, 0.49 (43%) in r²SCAN+rVV10, 0.33 (29%) in optB88-vdW and 0.29 (25%) in RPBE. In rev-vdW-DF2, all of them were too strong. RPBE's error is mostly that of NH₃ and two alkanes, which it binds too weakly or not at all. In rev-vdW-DF2, 7 differences between them of over 0.2 eV (0.61 on average) were 25% off, and 100% had the right sign. So rev-vdW-DF2 missed our pass mark (0.2 eV and 25%, with differences under 50% off and 85% right in sign). Trends between faces are barely tested. No measured case had a halogen, a precursor or a large ligand, or was on Mo or a compound.", "A random 75 early fragments were searched again, about three times as hard and from another seed. In rev-vdW-DF2 that found a state over 0.1 eV lower (3% of a mean formation energy) in 6 of them, by at most 0.8 eV. The larger ones among them had had about 50 to 65 starts on PET-MAD, where later ones have 112."], "adsorption_energy_eV": {"reaction": "SiH3Br(g) → SiH3Br*", "rev-vdW-DF2": -0.34, "r²SCAN+rVV10": -0.32, "optB88-vdW": -0.34, "RPBE": 0.33, "range": "0.67 eV, 202% of their mean size (0.02 eV without RPBE)", "signs": "differ, but only by RPBE's"}, "formation_energy_eV": {"reaction": "SiH4(g) + HBr(g) → SiH3Br* + H2(g)", "rev-vdW-DF2": -1.08, "r²SCAN+rVV10": -1.1, "optB88-vdW": -1.1, "RPBE": -0.35, "range": "0.75 eV, 83% of their mean size (0.02 eV without RPBE)", "signs": "agree"}, "desorption": {"about": "Whole, by detailed balance with an ideal gas, assuming that every collision sticks with no barrier, on 15 sites a nm². It may react sooner. The adsorbate's atoms vibrate harmonically on a rigid slab, with imaginary modes and those under 50 cm⁻¹ raised to that, which understates the entropy of what is loosely bound.", "°C": [200, 300, 400], "rev-vdW-DF2_zero_point_change_on_adsorbing_eV": 0.01, "free_energy_of_adsorption_at_10_Pa_eV": {"rev-vdW-DF2": [0.85, 1.09, 1.33], "r²SCAN+rVV10": [0.87, 1.11, 1.35], "optB88-vdW": [0.86, 1.1, 1.33]}, "log10_rate_constant_per_s": {"rev-vdW-DF2": [13.0, 13.4, 13.8], "r²SCAN+rVV10": [13.2, 13.6, 13.9], "optB88-vdW": [13.0, 13.5, 13.8], "range": [0.2, 0.2, 0.1]}, "unbound_at_this_structure_or_too_weakly_bound_for_a_rate_in": ["RPBE"]}, "in_rev-vdW-DF2": {"bonded": "Si to 1 Ti; H to 1 Ti", "bonds_to_the_slab_Å": {"Si1–Ti(s)": [3.08], "H3–Ti(s)": [1.92]}, "own_bonds_Å": {"Si1–H2": 1.48, "Si1–H3": 1.54, "Si1–H4": 1.49, "Si1–Br5": 2.25}, "bader_charge_e": -0.14, "bader_charges_e": {"Si1": 2.51, "H2": -0.64, "H3": -0.69, "H4": -0.63, "Br5": -0.67}, "work_function_eV": {"clean": 4.95, "with_it": 4.95}, "d_band_centre_of_the_bonded_atoms_when_clean_eV": 1.01, "largest_move_of_a_slab_atom_Å": 0.14, "wavenumbers_cm-1": "20 24 48 104 137 379 425 563 637 739 857 1008 1845 2134 2175", "structure_Å": "Si1 0.00 0.00 2.04; H2 -1.44 0.21 1.75; H3 1.06 -0.22 0.94; H4 0.59 1.12 2.83; Br5 0.25 -1.89 3.22; Ti(s) 0.77 0.00 -0.95"}, "doubts": ["Some of these results are doubtful; see the notes after them."], "notes_on_the_results": {"doubts": ["In DFT 3 of its 5 starts didn't stay whole, and the lowest of those became SiH3* + Br*, so this minimum may be a high and short-lived one, whose energy is no guide to how strongly the face binds it."]}, "run_times": ["a search for a fragment's poses with the learned potential PET-MAD (95 atoms): 297 s on 16 vCPUs (AMD EPYC).", "relaxations with a learned potential, and not DFT (95 atoms): 11 s on one shared H100.", "rev-vdW-DF2 relaxation of a slab, 6 runs (90 to 95 atoms): 52 to 535 s each on 16 vCPUs (AMD EPYC, Intel Xeon).", "rev-vdW-DF2 single point on a slab, with a search for lower electronic states, 3 runs (90 to 95 atoms): 31 to 283 s each on 16 vCPUs (AMD EPYC, Intel Xeon).", "r²SCAN+rVV10 single point on a slab, with a search for lower electronic states, 2 runs (90 to 95 atoms): 119 to 139 s each on 16 vCPUs (AMD EPYC).", "optB88-vdW single point on a slab, with a search for lower electronic states, 2 runs (90 to 95 atoms): 33 to 66 s each on 16 vCPUs (AMD EPYC, Intel Xeon).", "RPBE single point on a slab, with a search for lower electronic states, 2 runs (90 to 95 atoms): 44 to 101 s each on 16 vCPUs (AMD EPYC, Intel Xeon).", "rev-vdW-DF2 force constants of an adsorbate by finite differences in the DFT code (95 atoms): 1,343 s on 16 vCPUs (Intel Xeon)."]}